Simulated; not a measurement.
{"material": "Zn0.67Mg0.33O with Ca on 16.7% of the cation sites, stress-free", "wanted": "its permittivity, stiffness and piezoelectric constants", "series": ["Wurtzites with 8 Ca on cation sites, in a cell of 48 formula units, stress-free: the host changes", "Zn0.67Mg0.33O with 8 X on cation sites, in a cell of 48 formula units, stress-free: the element X changes", "Zn0.67Mg0.33O with n Ca on cation sites, in a cell of 48 formula units, stress-free: the number n changes"], "method": "Plane-wave PAW DFT in our DFT code, at 0 K, in a neutral periodic cell of 48 formula units, Zn24Mg16Ca8O48, with a smooth cutoff centred at 570 eV (510 in HSE06). Structures were searched with the learned potential PET-MAD, and relaxed on the forces of r²SCAN+rVV10. The cations are in one fixed quasi-random arrangement. The cell's a and c are relaxed, and it keeps its hexagonal shape. Values in r²SCAN, PBEsol, LDA and HSE06 are each relaxed again in that functional, on its own lattice. Gaps are between the last filled and the first empty level on four k-points that include Γ, after a search for lower electronic states. Optical permittivities and Born charges are by perturbation theory, on k-points that our DFT code refines. The ions' harmonic response, the stiffness and the Berry phases are by finite differences on a shifted 2×2×2 k-mesh, and in HSE06 on those four points.", "definitions": "Permittivities are relative and at fixed strain, stiffnesses are at fixed field, and piezoelectric constants are the proper ones. All are those of one domain, with no part from moving walls, hopping defects or a change of phase. Axis 3 is c, from a cation to the anion that it bonds along c, and the tensors are averaged about it. d33f = e33/C33 and e31f = e31 − e33·C13/C33 are a clamped film's, kt² = e33²/(e33² + ε₀·ε33·C33), and the sound speed is the longitudinal one at open circuit. The effective polar frequency is that at which one vibration with all the Born charges' strength would give the ions' part of the permittivity. The shifts are means along axis 3, for a field or a strain along it, and linearity is tested only there. Coordinations are Hoppe's effective ones.", "known_errors": ["Mean errors of r²SCAN+rVV10 against measurements at room temperature, with marks that were set beforehand: undoped wurtzites' stiffness, 5% on 15 values (mark 10%); undoped wurtzites' piezoelectric constants, 17% on 6 values (mark 20%); undoped wurtzites' static permittivity, 8% on 5 values (mark 15%); d33 in wurtzite alloys other than AlScN, 57% on 4 values (mark 30%), which misses; their gain in d33, 37% on 6 changes with doping (mark 50%); wurtzites' optical permittivity, 12% on 11 values (mark 10%) and 37% on 5 changes with doping (mark 50%), which misses.", "For ZnO and its alloys alone, the sizes were off by these amounts: static permittivity +12 to +18% (2 values); constants e +9 to +43% (3 values); constants d +71 to +122% (2 values); stiffness −19 to +14% (5 values); optical permittivity +13 to +20% (7 values).", "Most alloys' measured values are films' or resonators', and laboratories differ by up to about half, so that error may not all be the method's. Strained films, GaN's piezoelectric constants and hosts other than AlN, GaN and ZnO weren't checked against measurements.", "Against denser k-meshes, in three alloys, the semilocal permittivities, stiffnesses and e33 moved by 0.2% at most, and the shears' e by under 2%.", "In 8 polar cells VASP, along our DFT code's patterns of shifts, differed on average by 12.6% in the ions' part of ε33, 1.2% in e33 and 0.3% in C33.", "In 12 nitride alloys, the standard deviation between two or three quasi-random arrangements was 0 to 8% in e33, 1 to 12% in d33f and 0 to 5% in ε33."], "phases": {"wurtzite": {"static_permittivity_33": {"r²SCAN+rVV10": 8.85, "r²SCAN": 8.87, "PBEsol": 9.46, "LDA": 9.06, "HSE06": 8.57}, "static_permittivity_11": {"r²SCAN+rVV10": 7.2, "r²SCAN": 7.28, "PBEsol": 7.79, "LDA": 7.42, "HSE06": 7.06}, "optical_permittivity_33": {"r²SCAN+rVV10": 3.55, "r²SCAN": 3.53, "PBEsol": 3.92, "LDA": 3.86, "HSE06": 3.28}, "optical_permittivity_11": {"r²SCAN+rVV10": 3.5, "r²SCAN": 3.48, "PBEsol": 3.84, "LDA": 3.79, "HSE06": 3.23}, "e33_C_per_m2": {"r²SCAN+rVV10": 1.83, "r²SCAN": 1.74, "PBEsol": 1.73, "LDA": 1.86, "HSE06": 1.63}, "e31_C_per_m2": {"r²SCAN+rVV10": -0.64, "r²SCAN": -0.62, "PBEsol": -0.61, "LDA": -0.65, "HSE06": -0.58}, "e15_C_per_m2": {"r²SCAN+rVV10": -0.43, "r²SCAN": -0.41, "PBEsol": -0.41, "LDA": -0.44, "HSE06": -0.39}, "d33_pm_per_V": {"r²SCAN+rVV10": 37.3, "r²SCAN": 31.7, "PBEsol": 33.4, "LDA": 37.2, "HSE06": 26.0}, "d31_pm_per_V": {"r²SCAN+rVV10": -15.2, "r²SCAN": -13.0, "PBEsol": -13.7, "LDA": -15.2, "HSE06": -10.7}, "d15_pm_per_V": {"r²SCAN+rVV10": -10.2, "r²SCAN": -9.7, "PBEsol": -10.5, "LDA": -10.6, "HSE06": -8.6}, "d33f_pm_per_V": {"r²SCAN+rVV10": 13.74, "r²SCAN": 12.7, "PBEsol": 13.17, "LDA": 13.43, "HSE06": 11.51}, "e31f_C_per_m2": {"r²SCAN+rVV10": -2.06, "r²SCAN": -1.88, "PBEsol": -1.88, "LDA": -2.1, "HSE06": -1.68}, "thickness_coupling_kt2_percent": {"r²SCAN+rVV10": 24.3, "r²SCAN": 21.9, "PBEsol": 21.4, "LDA": 23.7, "HSE06": 19.8}, "C33_GPa": {"r²SCAN+rVV10": 133, "r²SCAN": 137, "PBEsol": 132, "LDA": 138, "HSE06": 141}, "C11_GPa": {"r²SCAN+rVV10": 181, "r²SCAN": 180, "PBEsol": 173, "LDA": 187, "HSE06": 182}, "C12_GPa": {"r²SCAN+rVV10": 115, "r²SCAN": 110, "PBEsol": 107, "LDA": 119, "HSE06": 106}, "C13_GPa": {"r²SCAN+rVV10": 103, "r²SCAN": 100, "PBEsol": 97, "LDA": 108, "HSE06": 96}, "C44_GPa": {"r²SCAN+rVV10": 42, "r²SCAN": 43, "PBEsol": 40, "LDA": 41, "HSE06": 45}, "sound_speed_along_c_km_per_s": {"r²SCAN+rVV10": 6.45, "r²SCAN": 6.46, "PBEsol": 6.31, "LDA": 6.44, "HSE06": 6.5}, "gap_eV": {"r²SCAN+rVV10": 2.44, "r²SCAN": 2.47, "PBEsol": 1.9, "LDA": 2.02, "HSE06": 3.63}, "lattice_constants_A": {"r²SCAN+rVV10": [3.343, 5.143], "r²SCAN": [3.349, 5.174], "PBEsol": [3.344, 5.176], "LDA": [3.306, 5.099], "HSE06": [3.352, 5.2]}, "what_explains_them_in_r²SCAN+rVV10": {"c_over_a": 1.538, "mean_u": 0.3943, "least_and_most_buckling_of_a_column_A": [0.43, 0.6], "volume_per_cation_site_A3": 24.89, "density_g_per_cm3": 4.234, "by_element": {"Zn": {"coordination": 4.0, "bond_A": 1.98, "bader_charge_e": 1.26, "born_charge_11_33_e": [1.99, 2.02], "shift_against_O_pm_per_MV_per_cm": 0.33, "shift_against_O_pm_per_percent_of_strain": 1.33}, "Mg": {"coordination": 4.0, "bond_A": 1.976, "bader_charge_e": 1.73, "born_charge_11_33_e": [1.87, 1.97], "shift_against_O_pm_per_MV_per_cm": 0.31, "shift_against_O_pm_per_percent_of_strain": 1.54}, "Ca": {"coordination": 4.1, "bond_A": 2.205, "bader_charge_e": 1.52, "born_charge_11_33_e": [2.21, 2.26], "shift_against_O_pm_per_MV_per_cm": 0.48, "shift_against_O_pm_per_percent_of_strain": 2.9}, "O": {"coordination": 3.8, "bond_A": 1.998, "bader_charge_e": -1.46, "born_charge_11_33_e": [-1.99, -2.04]}}, "largest_shear_stress_that_the_held_shape_leaves_GPa": 0.3, "effective_polar_frequency_11_33_per_cm": [432, 371], "ions'_part_of_the_permittivity_33": {"linear": 5.3, "between fields of ±1 MV/cm": 5.3}, "with_the_ions_clamped": {"e33_C_per_m2": -0.39, "C33_GPa": 249}, "ions'_part_of_e33_C_per_m2": {"linear": 2.23, "between strains of ±0.5%": 2.23}}}}, "changes": {"from": "ZnO with Mg on 33.3% of the cation sites, stress-free", "the wurtzite phase's static permittivity along c": {"r²SCAN+rVV10": 0.63, "r²SCAN": 0.55, "PBEsol": 0.44, "LDA": 0.57, "HSE06": 0.51, "methods_agree_on_the_sign": "yes"}, "the wurtzite phase's e33, in C/m²": {"r²SCAN+rVV10": 0.38, "r²SCAN": 0.35, "PBEsol": 0.35, "LDA": 0.41, "HSE06": 0.32, "methods_agree_on_the_sign": "yes"}, "the wurtzite phase's d33 with its plane clamped, in pm/V": {"r²SCAN+rVV10": 6.39, "r²SCAN": 5.66, "PBEsol": 5.91, "LDA": 6.41, "HSE06": 4.86, "methods_agree_on_the_sign": "yes"}, "the wurtzite phase's thickness coupling kt², in %": {"r²SCAN+rVV10": 11.5, "r²SCAN": 10.2, "PBEsol": 10.2, "LDA": 11.8, "HSE06": 8.9, "methods_agree_on_the_sign": "yes"}, "the wurtzite phase's C33, in GPa": {"r²SCAN+rVV10": -64, "r²SCAN": -60, "PBEsol": -58, "LDA": -68, "HSE06": -57, "methods_agree_on_the_sign": "yes"}}, "r²SCAN+rVV10_structure_of_the_wurtzite_phase": {"cell_A": [[10.03, 0.0, 0.0], [0.0, 11.581, 0.0], [0.0, 0.0, 10.287]], "fractional_positions": {"Zn": "0.0039 0.9980 0.9993; 0.1684 0.2425 0.0143; 0.9936 0.1602 0.2424; 0.0019 0.9988 0.4987; 0.0029 0.1561 0.7531; 0.1706 0.9200 0.2524; 0.0149 0.5080 0.5000; 0.0057 0.6748 0.7667; 0.1675 0.9173 0.7490; 0.3449 0.1626 0.2506; 0.4996 0.4160 0.2572; 0.4994 0.2534 0.5034; 0.3365 0.5025 0.0091; 0.4973 0.7540 0.0047; 0.4982 0.9159 0.2451; 0.4903 0.7510 0.4976; 0.4912 0.9194 0.7589; 0.8365 0.2461 0.9997; 0.6623 0.1742 0.2401; 0.8329 0.2440 0.4955; 0.6612 0.1633 0.7584; 0.8298 0.9242 0.2435; 0.6604 0.4940 0.4992; 0.8366 0.9256 0.7619", "Mg": "0.1700 0.4161 0.2392; 0.9987 0.4926 0.0089; 0.1737 0.7540 0.9949; 0.1728 0.7533 0.5071; 0.3280 0.9989 0.0024; 0.4893 0.2482 0.9954; 0.3341 0.9920 0.4996; 0.3291 0.1588 0.7521; 0.4922 0.4115 0.7413; 0.3384 0.6730 0.2507; 0.3345 0.5093 0.4940; 0.3316 0.6691 0.7501; 0.6635 0.0035 0.9996; 0.8346 0.4092 0.2670; 0.8283 0.7584 0.0030; 0.6588 0.6667 0.2569", "Ca": "0.1685 0.2445 0.4782; 0.1771 0.4148 0.7633; 0.0058 0.6701 0.2317; 0.6612 0.0136 0.4977; 0.8412 0.4039 0.7232; 0.6630 0.4915 0.0013; 0.8408 0.7517 0.5004; 0.6577 0.6734 0.7415", "O": "0.0035 0.9965 0.1915; 0.1702 0.2434 0.2127; 0.9826 0.1563 0.4332; 0.1732 0.4296 0.4351; 0.0021 0.9948 0.6935; 0.1647 0.2350 0.6960; 0.0038 0.1642 0.9489; 0.1691 0.4127 0.9812; 0.9946 0.4825 0.1982; 0.1902 0.7632 0.1837; 0.0219 0.6666 0.4440; 0.1670 0.9169 0.4468; 0.0111 0.5201 0.6942; 0.1684 0.7523 0.7020; 0.0004 0.6662 0.9699; 0.1670 0.9173 0.9418; 0.3342 0.0018 0.1929; 0.4964 0.2565 0.1867; 0.3577 0.1515 0.4422; 0.4927 0.4160 0.4494; 0.3311 0.9993 0.6925; 0.4943 0.2435 0.6989; 0.3283 0.1616 0.9453; 0.4770 0.4072 0.9324; 0.3383 0.5058 0.2019; 0.5011 0.7506 0.1966; 0.3295 0.6709 0.4414; 0.4892 0.9089 0.4361; 0.3462 0.5109 0.6849; 0.4765 0.7649 0.6889; 0.3350 0.6650 0.9432; 0.4952 0.9199 0.9525; 0.6609 0.0070 0.1951; 0.8330 0.2497 0.1932; 0.6631 0.1942 0.4300; 0.8411 0.4172 0.4649; 0.6621 0.9960 0.7171; 0.8314 0.2157 0.6861; 0.6621 0.1710 0.9511; 0.8495 0.4059 0.9400; 0.6704 0.4973 0.2191; 0.8136 0.7586 0.1987; 0.6518 0.6599 0.4535; 0.8417 0.9277 0.4333; 0.6532 0.4894 0.6940; 0.8491 0.7621 0.7171; 0.6642 0.6776 0.9561; 0.8326 0.9238 0.9555"}}, "run_times": ["one phase's search with PET-MAD, and its r²SCAN+rVV10 relaxations in our DFT code, 2 runs (96 atoms): 110 to 137 s each on 8 vCPUs (AMD EPYC, Intel Xeon).", "r²SCAN+rVV10 relaxations and responses to fields and strains, for 1 phase, in our DFT code (96 atoms): 3,752 s on 16 vCPUs (Intel Xeon).", "the phases relaxed again in r²SCAN, in our DFT code, with steps from PET-MAD (96 atoms): 41 s on 8 vCPUs (AMD EPYC).", "r²SCAN relaxations and responses to fields and strains, for 1 phase, in our DFT code (96 atoms): 2,203 s on 16 vCPUs (AMD EPYC).", "the phases relaxed again in PBEsol, in our DFT code, with steps from PET-MAD (96 atoms): 35 s on 8 vCPUs (AMD EPYC).", "PBEsol relaxations and responses to fields and strains, for 1 phase, in our DFT code (96 atoms): 3,261 s on 16 vCPUs (Intel Xeon).", "the phases relaxed again in LDA, in our DFT code, with steps from PET-MAD (96 atoms): 57 s on 8 vCPUs (Intel Xeon).", "LDA relaxations and responses to fields and strains, for 1 phase, in our DFT code (96 atoms): 1,443 s on 16 vCPUs (AMD EPYC).", "HSE06 relaxations and responses to fields and strains, for 1 phase, in our DFT code (96 atoms): 207 s on one H100."]}